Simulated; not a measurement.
{"defect": "one of the stack's own Ge–Ge bonds", "passivant": "Cl", "place": "1.1 Å into the Ge from interface 1, Ge(001) under GeO₂", "stack": "GeO₂ on Ge(001)", "series": ["the passivants of one bond (at Ge89–Ge96, one of the stack's own Ge–Ge bonds) in a stack of GeO₂ on Ge(001), by the passivant"], "model": "The clean cell has 193 atoms and is 11.4 × 11.4 Å in the plane. It repeats 18 Å of Ge and 11 Å of amorphous GeO₂, with no vacuum. In the plane the Ge has r²SCAN's lattice constant (a = 5.677 Å). The film is one small, fully bonded network of about 3.6 g/cm³, which stands in for the glass. The channel's atoms with one, two and three bonds to O number 4, 4 and 0 at interface 1, and 1, 4 and 3 at interface 2. The cell is one of 48 networks that were annealed by switching bonds under a model of springs, with six H atoms on chosen sorts of site. The learned potential PET-MAD relaxed the lowest, and r²SCAN chose among eight for a low energy, a clean gap, a small field in the channel and a usual density. The cell was aged until 47 anneals and pushes with PET-MAD proposed nothing that r²SCAN put 0.01 eV lower. r²SCAN then relaxed its atoms and its period. A real interface has many local structures, and this is only one.", "method": "Plane-wave PAW DFT in our DFT code, with waves that fade out about a cutoff of 510 eV and end at 561, the one k-point (¼, ¼, ¼) and 0.01 eV of Gaussian smearing. The meta-GGA r²SCAN and the screened hybrid HSE06 each relaxed all the atoms, at a fixed lattice. The learned potential PET-MAD, which knows no charge, relaxed 44 starts of the bare defect and 44 with the passivant, and proposed their forms. Rough neutral single points, and then the relaxed states' orbitals, suggested which charges could be stable with the Fermi level between about -1.6 and 1.6 eV on HSE06's scale below. No charge past ±4 was tried, nor past ±2 in a cell that differs from the clean one only by an O atom or an added H. r²SCAN relaxed the likeliest forms, and any that were built by rule, with the charge +2, +1 or 0 when bare and +1, 0 or −1 with the passivant. In each charge that the bare defect or the passivated one held, it also relaxed any new form among the lowest two that another learned potential found from those forms and 32 or more distortions. For the bare and the passivated defect that search had two rounds, whose starts and forms are counted together, repeats included. The second had more and other distortions, and handed up to twice as many forms to r²SCAN. HSE06 relaxed the lowest of them, and further starts. Each charge's lowest state was then solved again with a free spin and a search for lower electronic states. A charge counts only if it stays at the defect, and its periodic images are removed by this study's own solution of Komsa and Pasquarello's model for layered dielectrics. The single points are only of the charges that HSE06 holds. So small a cell can't show a shallow level. A layer's band edges are calculated apart, in the same functional on a k-mesh, and lined up by the potential at its inner atoms. They are the bulk material's, and lack a thin layer's confinement, though a monolayer's are those of the lone sheet. A crystal's have r²SCAN's shift from spin–orbit coupling, which nothing else has, and a glass's lie in the tails of its bands. No energy has vibrations or temperature.", "known_errors": "Against 10 measured activation energies of H₂'s reaction with dangling bonds and of the H's loss, with zero-point terms, HSE06 was 0.35 eV off on average (16% of their size). That missed our marks, but beat predicting no change between like cases. The others' mean misses were: HISS 0.36 eV (17%), r²SCAN 0.39 eV (18%). At the Si and Ge of a channel, its barriers counted from H₂ in the gas were on average 0.33 eV too low (21%), and its energies to free an H atom 0.48 eV too high (18%). Some of the measured barriers count from H₂ dissolved in the oxide, which could move that first error by 0.1 eV (6%) either way. Those are all in Si, SiGe, SiC or SiO₂, and no other material's, passivant's or step's energy was checked. r²SCAN's anharmonic X–H stretches were on average 2.6% from 12 measured ones, some of them on free surfaces. That failed our check, as it did no better between like cases than predicting no change. Against 10 measured levels of dangling bonds at Si and SiC under SiO₂, HSE06 was 0.58 eV off on average (28% of the gap). That failed our check, as it did no better between like cases than predicting no change. On Si its +1/0 levels were on average 0.31 eV too low (28%), and its 0/−1 levels 0.13 eV too high (12%). On SiC those of a C adatom over a second-layer C, which may not be the measured centre, were 2.01 eV too high (62%). Against 46 measured levels of main-group defects in bulk crystals, placed in the middle of such stacks' channels, HSE06 gave a value for 43, and was 0.13 eV off on average (7% of the gap). That missed our marks, but beat predicting no change between like cases. Against 24 measured levels of transition metals placed likewise, HSE06 was 0.18 eV off on average (13% of the gap). That passed our check. Against 9 measured levels in insulators, which are less surely assigned, HSE06 gave a value for 7, and was 0.54 eV off on average (8% of the insulator's calculated gap), mostly too low. That missed our marks, but beat predicting no change between like cases. Against 36 measured valence offsets at insulators, HSE06 was 0.73 eV off on average (36% of their size), mostly too low. That missed our marks, but beat predicting no change between like cases. HSE06's isotropic hyperfine couplings were a median of 22% from 9 measured ones. That missed our marks, but beat predicting no change between like cases. This stack's HSE06 barrier for holes from Ge into amorphous GeO₂, as a mean over its interfaces, is 0.64 eV (16%) under the median of 3 laboratories' measurements, which span 0.9 eV. A 4×4 k-mesh moved r²SCAN's formation energies of seven defects by up to 0.03 eV (about 1%) in a stack on Si that is 12 Å wide, and a Si vacancy's by 0.18 eV (about 5%) in one of 11 Å. The search for forms had one round unless the method says two, and it can miss a lower one, above all in a glass. After one round, a harder search put some charge over 0.1 eV lower in r²SCAN in 18 of 70 random defects, by 0.55 eV on average (19% of those formation energies) and up to 1.3. After two, a third round did so in 8 of 50 others, by 0.47 eV on average (23% of those formation energies) and up to 1.0. A state with fewer than two unpaired electrons had our DFT code's light search for lower electronic states, and its standard one lowered none of 180 such states. In 139 defects, VASP's r²SCAN levels on the same structures differed by 0.02 eV on average (0.8% of the first layer's HSE06 gap). In 73 cases drawn at random, a wider search from another seed found a passivated form over 0.1 eV lower in r²SCAN for 21, by up to 3.44 eV (74% of its binding energy). In 69 cases, VASP's r²SCAN binding energy on the same structures differed by 0.03 eV on average (0.5%).", "notes": ["In HSE06's charge 0 the passivant has left the defect's own atoms, and bonds to Ge91.", "In HSE06's charge −1 the passivant is beyond a covalent bond's length from every atom of the stack.", "In HSE06's charge +1 and 0 the named bond is still whole, and another has broken.", "Bare: Other charges were tried only in r²SCAN, which gave none that HSE06 took up. This cell can't show a shallow level.", "With the passivant: In HSE06's charge 0 the defect's rebonding has left Ge81 short of a bond, about 5 Å away and 2.3 Å into the Ge from interface 1, Ge(001) under GeO₂. In charge 0 an unpaired electron is centred there. A carrier on such an atom counts as staying at the defect, but the place given and the model of the images don't follow it there. ", "With the passivant: At a level outside the gap of Ge, one of the two charges would in time give its carrier to those bands. It stays at the defect here, since this thin cell's gap is wider or its own atoms hold it."], "conventions": "Edges, levels and orbitals count from each functional's own valence edge of Ge, where that layer comes nearest to the bare defect. A built-in field makes that edge vary with depth, which moves any energy that changes the charge. A binding energy is what it takes to remove the passivant, and a reaction energy is negative where passivation gives energy off. An energy at an edge or at mid-gap has the Fermi level there in Ge, and each defect in its lowest held charge. Atoms keep their numbers in the clean stack, added ones follow those, and z runs across the layers. Each near atom is at its periodic image nearest the defect, so a bond may cross the cell's edge. An IAO charge is an atom's charge in our DFT code's intrinsic atomic orbitals.", "band_edges_eV": {"HSE06": {"Ge": {"valence": 0.0, "conduction": 0.67}, "amorphous GeO₂": {"valence": -3.55, "conduction": 1.64}}, "HISS": {"Ge": {"valence": 0.0, "conduction": 0.93}, "amorphous GeO₂": {"valence": -4.05, "conduction": 2.23}}, "TASK": {"Ge": {"valence": 0.0, "conduction": 0.73}, "amorphous GeO₂": {"valence": -3.13, "conduction": 2.1}}, "r²SCAN": {"Ge": {"valence": 0.0, "conduction": 0.26}, "amorphous GeO₂": {"valence": -2.88, "conduction": 1.06}}, "G₀W₀ from HSE06, in the bulk crystal, on HSE06's scale, with no like correction to the defect's levels": {"known_error": "G₀W₀'s edges aren't shown to be better than the hybrids'.", "Ge": {"valence": -0.51, "conduction": 0.27}}}, "binding_energy_eV": {"against a free Cl atom": {"with both in charge 0": {"HSE06": 1.14, "HISS": 1.0, "r²SCAN": 1.54}, "at the valence edge": {"HSE06": 1.33, "HISS": 1.41, "r²SCAN": 1.7}, "at mid-gap": {"HSE06": 1.49, "HISS": 1.33, "r²SCAN": 1.83}, "at the conduction edge": {"HSE06": 1.82, "HISS": 1.79, "r²SCAN": 1.96}}}, "reaction_energy_at_mid-gap_eV": {"exchanging atoms with Cl₂ molecules": {"HSE06": -0.18, "HISS": -0.12, "r²SCAN": -0.53}, "from HCl, giving off 1/2 H₂": {"HSE06": 0.8, "HISS": 0.9, "r²SCAN": 0.44}}, "effect on the gap of Ge": {"bare, it is neutral across the gap; with the passivant, it has a deep level in the gap": ["HSE06", "HISS"], "bare, it is neutral across the gap; with the passivant, it has the charge −1 across the gap, as a fixed charge or an ionised acceptor": ["TASK", "r²SCAN"]}, "lowest_held_charges_as_the_Fermi_level_rises_through_that_gap": {"bare": {"HSE06": ["0"], "HISS": ["0"], "TASK": ["0"], "r²SCAN": ["0"]}, "passivated": {"HSE06": ["+1", "−1"], "HISS": ["+1", "−1"], "TASK": ["−1"], "r²SCAN": ["−1"]}}, "charge_transition_levels_eV": {"bare": "No deep level was found.", "passivated": {"+1/0, which are never the lowest together in HSE06": {"HSE06": 0.19, "HISS": 0.41, "TASK": 0.16, "r²SCAN": -0.14}, "+1/−1": {"HSE06": 0.09, "HISS": 0.27, "TASK": -0.06, "r²SCAN": -0.15}, "0/−1, which are never the lowest together in HSE06": {"HSE06": -0.01, "HISS": 0.14, "TASK": -0.28, "r²SCAN": -0.15}}}, "agreement_of_the_functionals": {"spread_of_the_binding_energy_at_mid-gap": "0.50 eV, or 34% of HSE06's binding energy", "all_give_the_reaction_with_the_elements_one_sign": true}, "bare_at_mid-gap_in_HSE06": [{"charge": "0", "net_spin_moment_mu_B": 0, "atoms": [{"atom": "Ge89", "bonds_angstrom": {"O192": 1.785, "Ge86": 2.424, "Ge83": 2.46, "Ge96": 2.509}, "bond_angles_degrees": [100.8, 104.0, 106.2, 109.0, 111.3, 124.4], "iao_charge": 0.46, "iao_charge_in_the_clean_stack": 0.46}, {"atom": "Ge96", "bonds_angstrom": {"O150": 1.779, "Ge87": 2.42, "Ge88": 2.441, "Ge89": 2.509}, "bond_angles_degrees": [100.0, 106.4, 106.5, 109.4, 114.4, 119.0], "iao_charge": 0.45, "iao_charge_in_the_clean_stack": 0.45}], "distances_across_the_defect_angstrom": {"Ge89–Ge96": 2.51}, "largest_move_of_a_host_atom_angstrom": {"within 5 Å": 0.01, "beyond": 0.0}, "included_correction_for_periodic_images_eV": 0.0}], "passivated_in_HSE06": [{"charge": "+1", "net_spin_moment_mu_B": 0, "atoms": [{"atom": "Cl194", "bonds_angstrom": {"Ge89": 2.313, "Ge83": 2.343}, "bond_angles_degrees": [102.1], "iao_charge": -0.11}, {"atom": "Ge89", "bonds_angstrom": {"O192": 1.753, "Cl194": 2.313, "Ge86": 2.423, "Ge96": 2.52}, "bond_angles_degrees": [93.8, 96.8, 109.2, 114.1, 116.3, 125.5], "iao_charge": 0.67, "iao_charge_in_the_clean_stack": 0.46}, {"atom": "Ge96", "bonds_angstrom": {"O150": 1.773, "Ge87": 2.438, "Ge88": 2.441, "Ge89": 2.52}, "bond_angles_degrees": [95.4, 96.9, 102.0, 114.3, 121.0, 122.4], "iao_charge": 0.46, "iao_charge_in_the_clean_stack": 0.45}, {"atom": "Ge83", "bonds_angstrom": {"Cl194": 2.343, "Ge74": 2.475, "Ge92": 2.48, "Ge75": 2.503}, "bond_angles_degrees": [90.3, 93.0, 111.0, 117.3, 119.6, 121.6], "iao_charge": 0.16, "iao_charge_in_the_clean_stack": -0.06}], "distances_across_the_defect_angstrom": {"Ge89–Ge96": 2.52}, "new_bonds_angstrom": {"Ge83–Cl194": 2.34, "Ge89–Cl194": 2.31}, "broken_bonds_angstrom": {"Ge83–Ge89": 3.62}, "largest_move_of_a_host_atom_angstrom": {"within 5 Å": 0.79, "beyond": 0.3}, "included_correction_for_periodic_images_eV": 0.04}, {"charge": "0", "net_spin_moment_mu_B": 1, "atoms": [{"atom": "Cl194", "bonds_angstrom": {"Ge91": 2.202}, "iao_charge": -0.27}, {"atom": "Ge89", "bonds_angstrom": {"O192": 1.786, "Ge86": 2.415, "Ge83": 2.456, "Ge96": 2.501}, "bond_angles_degrees": [102.2, 103.8, 105.0, 110.2, 111.4, 122.8], "iao_charge": 0.46, "iao_charge_in_the_clean_stack": 0.46}, {"atom": "Ge96", "bonds_angstrom": {"O150": 1.781, "Ge87": 2.425, "Ge88": 2.463, "Ge89": 2.501}, "bond_angles_degrees": [98.4, 105.7, 108.0, 108.2, 113.6, 121.9], "iao_charge": 0.45, "iao_charge_in_the_clean_stack": 0.45}, {"atom": "Ge81", "bonds_angstrom": {"Ge76": 2.443, "Ge73": 2.456, "Ge90": 2.483}, "bond_angles_degrees": [102.3, 109.5, 116.0], "iao_charge": -0.04, "iao_charge_in_the_clean_stack": -0.12}, {"atom": "Ge91", "bonds_angstrom": {"H99": 1.511, "O165": 1.77, "Cl194": 2.202, "Ge88": 2.456}, "bond_angles_degrees": [87.6, 95.0, 107.9, 112.1, 113.5, 132.1], "iao_charge": 0.76, "iao_charge_in_the_clean_stack": 0.62}], "distances_across_the_defect_angstrom": {"Ge89–Ge96": 2.5}, "new_bonds_angstrom": {"Ge91–Cl194": 2.2}, "broken_bonds_angstrom": {"Ge81–Ge91": 3.09}, "largest_move_of_a_host_atom_angstrom": {"within 5 Å": 0.75, "beyond": 0.09}, "hirshfeld_spins": {"Ge81": 0.39, "Ge91": 0.07}, "hyperfine_couplings_MHz": [{"atom": "Ge81", "isotope": "Ge-73", "isotropic": -92.1, "principal_values": [-136.1, -70.5, -69.8]}, {"atom": "Ge91", "isotope": "Ge-73", "isotropic": -18.1, "principal_values": [-20.9, -17.1, -16.3]}, {"atom": "Ge66", "isotope": "Ge-73", "isotropic": -11.2, "principal_values": [-16.2, -8.9, -8.5]}, {"atom": "Ge90", "isotope": "Ge-73", "isotropic": 11.7, "principal_values": [6.2, 14.2, 14.8]}], "localised_orbitals": [{"eV": 0.47, "spin": "down", "filling": 0.0, "share_on_the_near_atoms": 0.64, "largest_shares": {"Ge81": 0.31, "Ge90": 0.05, "Ge76": 0.05}}], "included_correction_for_periodic_images_eV": 0.0}, {"charge": "−1", "net_spin_moment_mu_B": 0, "atoms": [{"atom": "Cl194", "bonds_angstrom": {}, "iao_charge": -0.5}, {"atom": "Ge89", "bonds_angstrom": {"O192": 1.79, "Ge86": 2.418, "Ge83": 2.461, "Ge96": 2.5}, "bond_angles_degrees": [101.5, 104.2, 105.2, 108.7, 112.5, 123.5], "iao_charge": 0.45, "iao_charge_in_the_clean_stack": 0.46}, {"atom": "Ge96", "bonds_angstrom": {"O150": 1.782, "Ge87": 2.422, "Ge88": 2.437, "Ge89": 2.5}, "bond_angles_degrees": [98.0, 104.2, 106.5, 110.2, 114.5, 121.9], "iao_charge": 0.44, "iao_charge_in_the_clean_stack": 0.45}], "distances_across_the_defect_angstrom": {"Ge89–Ge96": 2.5}, "largest_move_of_a_host_atom_angstrom": {"within 5 Å": 0.73, "beyond": 0.11}, "included_correction_for_periodic_images_eV": 0.06, "near_atoms_angstrom": {"Ge96": [-0.41, 0.44, -0.55], "O150": [-1.18, 0.44, 1.06], "Ge88": [0.57, -1.57, -1.51], "Ge122": [-0.42, -0.09, 2.53], "Ge89": [1.3, 2.26, -0.42], "O156": [1.08, -0.97, 2.25], "Cl194": [-0.96, -2.74, 0.72], "Ge87": [-2.28, 1.34, -1.81], "O192": [1.24, 2.98, 1.22], "Ge91": [1.7, -3.28, -0.17], "Ge83": [3.32, 1.26, -1.39], "O185": [-1.68, -0.96, 3.34], "H99": [2.19, -2.95, 1.22], "Ge131": [1.5, 2.28, 2.78], "O181": [-3.82, -1.93, 1.22], "Ge86": [0.41, 4.06, -1.77], "O165": [0.94, -4.88, -0.13], "Ge85": [-2.3, -4.27, -1.46], "O187": [0.11, -4.5, 3.06], "Ge94": [-0.63, -5.63, -0.33], "O164": [-2.87, -4.5, 2.52]}}], "higher_forms_with_the_passivant": {"charge +1": {"r²SCAN": [{"eV_higher": 0.39, "net_spin_moment_mu_B": 0, "new_bonds_angstrom": {"Ge83–Cl194": 2.3, "Ge92–Cl194": 2.32}, "broken_bonds_angstrom": {"Ge83–Ge92": 4.16}}, {"eV_higher": 0.67, "net_spin_moment_mu_B": 0, "new_bonds_angstrom": {"Ge89–Cl194": 2.32, "Ge96–Cl194": 2.32}, "broken_bonds_angstrom": {"Ge89–Ge96": 4.34}}]}, "charge 0": {"r²SCAN": [{"eV_higher": 0.34, "net_spin_moment_mu_B": 1, "new_bonds_angstrom": {"Ge89–Cl194": 2.32}}, {"eV_higher": 0.41, "net_spin_moment_mu_B": 1, "new_bonds_angstrom": {"Ge83–Cl194": 2.5, "Ge89–Cl194": 2.27}, "broken_bonds_angstrom": {"Ge83–Ge89": 3.77}}, {"eV_higher": 0.72, "net_spin_moment_mu_B": 1, "new_bonds_angstrom": {"Ge96–Cl194": 2.21}, "broken_bonds_angstrom": {"Ge89–Ge96": 4.98}}]}, "charge −1": {"r²SCAN": [{"eV_higher": 0.26, "net_spin_moment_mu_B": 0}, {"eV_higher": 0.68, "net_spin_moment_mu_B": 0, "new_bonds_angstrom": {"Ge96–Cl194": 2.25}, "broken_bonds_angstrom": {"Ge89–Ge96": 4.94}}]}}, "run_times": ["r²SCAN relaxation in our DFT code, 8 runs (193 atoms): 119 to 732 s each on 16 vCPUs (AMD EPYC, Intel Xeon).", "search of the defect's forms with the learned potential PET-MAD, 4 runs (193 to 194 atoms): 108 to 213 s each on 16 vCPUs (Intel Xeon).", "r²SCAN single point with a search for lower states in our DFT code, 2 runs (193 atoms): 159 to 292 s each on 16 vCPUs (AMD EPYC, Intel Xeon).", "r²SCAN rough single points on the proposed forms in our DFT code, 6 runs (193 to 194 atoms): 49 to 301 s each on 16 vCPUs (AMD EPYC, AMD EPYC 9755, Intel Xeon Platinum 8375C).", "relaxations with a learned potential, and not DFT, 8 runs (193 to 194 atoms): 4 to 8 s each on one shared H100.", "HSE06 relaxation in our DFT code, 2 runs (193 atoms): 305 to 317 s each on 32 vCPUs (AMD EPYC, Intel Xeon).", "HSE06 single point with a search for lower states in our DFT code (193 atoms): 48 s on one H200.", "HSE06 single point with a search for lower states in our DFT code (193 atoms): 1,381 s on 32 vCPUs (AMD EPYC 9755).", "HISS single point with a search for lower states in our DFT code (193 atoms): 892 s on 32 vCPUs (AMD EPYC).", "HISS single point with a search for lower states in our DFT code (193 atoms): 60 s on one H200.", "TASK single point with a search for lower states in our DFT code, 2 runs (193 atoms): 150 to 205 s each on 16 vCPUs (AMD EPYC).", "r²SCAN relaxation in our DFT code, 18 runs (193 to 194 atoms): 12 to 37 s each on one H100.", "r²SCAN single point with a search for lower states in our DFT code, 4 runs (194 atoms): 13 to 16 s each on one H100.", "HSE06 relaxation in our DFT code, 4 runs (194 atoms): 18 to 30 s each on one H100.", "HSE06 single point with a search for lower states in our DFT code, 3 runs (194 atoms): 44 to 47 s each on one H100.", "HISS single point with a search for lower states in our DFT code, 3 runs (194 atoms): 58 to 66 s each on one H100.", "TASK single point with a search for lower states in our DFT code, 3 runs (194 atoms): 14 to 16 s each on one H100."]}